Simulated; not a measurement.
{"formula": "Sr3UO6", "space_group": "P2_1/c", "property": "Bader charges", "method": {"name": "r²SCAN, with Bader's analysis of the density", "program": "our DFT code", "known_error": "In our tests on over 100 crystals, our DFT code's and VASP's mean charges of an element differed by 0.01 e in the median, and by about 0.3 e at most, in perchlorates, where our DFT code's match a calculation with all the electrons."}, "notes": ["A Bader charge is not an oxidation state: in a salt it's usually smaller, and in an alloy it also counts how the atoms share the space.", "Our own script averages the atoms' charges, and gives any maximum of the density on a bond between two like atoms of a non-metal or metalloid to those atoms.", "The values leave out spin–orbit coupling.", "The remaining notes are on the crystal's structure and ground state.", "A real form can lie above another if it is made at high pressure or temperature. DFT can also misrank two forms, as r²SCAN puts rutile above anatase, and hcp Co above bcc.", "Where empty 5f levels set the gap, that in r²SCAN can be far narrower than a hybrid functional's, and we haven't tested it against measurement.", "With spin–orbit coupling a gap in r²SCAN is usually too narrow, so it needn't be nearer the real one than the gap without."], "caution": "The crystal's structure or ground state is in some doubt; see the notes after the results.", "structure": {"cell": {"a": 6.007, "b": 6.238, "c": 10.477, "beta": 124.59}, "sites": [["Sr", "2a", 0, 0, 0], ["Sr", "4e", 0.2288, 0.0508, 0.744], ["U", "2d", 0.5, 0, 0.5], ["O", "4e", 0.1671, 0.1768, 0.4487], ["O", "4e", 0.2505, 0.7264, 0.4243], ["O", "4e", 0.3935, 0.061, 0.2749]], "relaxed_in": "r²SCAN", "starting_structure": "a measured one from the Crystallography Open Database"}, "values": {"mean_charges_e": {"Sr": 1.61, "U": 2.93, "O": -1.3}, "mean_basin_volumes_Å3": {"Sr": 17.1, "U": 14.1, "O": 16.0}}, "ground_state": {"method": "r²SCAN", "program": "our DFT code", "energy_above_hull_meV_per_atom": 6, "magnetic_order": "none"}, "notes_on_the_results": {"notes": ["The remaining notes are on the crystal's structure and ground state.", "The crystal lies 6 meV per atom above another structure of this formula, one built by analogy with a form of Ca₃UO₆, in space group R-3."]}, "run_times": {"this_property": ["Our DFT code, r²SCAN single point with Bader charges (20 atoms, 120 k-points): 14 s on 16 vCPUs (AMD EPYC)."]}}